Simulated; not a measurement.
{"formula": "Cs2MnW3O12", "space_group": "R-3m", "property": "refractive index and optical absorption", "method": {"name": "r²SCAN+U by independent particles, moved to HSE06's gap, without excitons, local fields, phonons or spin–orbit coupling", "program": "dft", "known_error": "We have no test on magnets, and in our tests on 54 other crystals with direct gaps over 1.2 eV, it missed the refractive index measured below the gap by 3% on average."}, "notes": ["In a magnet one shift for all transitions is crude, and those within an ion's own shell, which colour many such crystals, are missing. If p, d or f levels of W form a band edge, spin–orbit coupling mixes them, which can brighten a weak or forbidden transition, though not one that parity forbids.", "The onsets share the error of HSE06's gap. In our tests on 44 magnetic insulators of 3d metals, HSE06 missed the measured gap, mostly an edge of absorption, by 0.7 eV on average, and was usually too wide.", "Coordinates of k are in the reciprocal axes of the conventional cell.", "The remaining notes are on the crystal's structure and ground state.", "In our tests on oxides, the gap in r²SCAN with a U missed measured ones by 0.5 eV on average, and was about as often too wide as too narrow.", "r²SCAN+U can choose the wrong magnetic order, or give one to a crystal that really has none."], "values": {"refractive_index_at_long_wavelengths": 2.27, "electronic_permittivity": 5.15, "refractive_index_at_589_nm": 2.39, "refractive_index_at_589_nm_by_polarisation": {"across c": 2.33, "along c": 2.51}, "birefringence_at_long_wavelengths": 0.147, "birefringence_at_589_nm": 0.18, "abbe_number": 12, "onset_of_direct_absorption_at_1_per_μm_eV": 3.14, "onset_above_band_gap_eV": 0.33, "onset_of_direct_absorption_at_10_per_μm_eV": 3.45, "direct_absorption_at_589_nm_per_μm": 0, "efficiency_of_an_ideal_solar_cell_0.5_μm_thick_by_direct_absorption_percent": 2.9}, "structure": {"cell": {"a": 7.262, "c": 17.283}, "sites": [["Cs", "6c", 0, 0, 0.3705], ["Mn", "3a", 0, 0, 0], ["W", "9d", 0.5, 0, 0.5], ["O", "18h", 0.1211, 0.8789, 0.9362], ["O", "18h", 0.1235, 0.8765, 0.1907]], "relaxed_in": "r²SCAN+U (U = 1.7 eV on Mn and 3 eV on W)", "starting_structure": "a calculated one from the Alexandria database"}, "ground_state": {"method": "r²SCAN+U", "program": "dft", "energy_above_hull_meV_per_atom": 3, "magnetic_order": "ferromagnetic"}, "notes_on_the_results": {"notes": ["Every transition is moved up by 0.99 eV, which makes the least direct gap 3.03 eV, as in HSE06. The band gap in HSE06 is 2.81 eV, and without a phonon or the flip of a spin nothing is absorbed between the two.", "The transition across r²SCAN+U's least direct gap, at a point near k = (0.27, 0, 0.25), is forbidden or nearly so: its Kane energy 2|p|²/m is under 0.01 eV. The first transition at that point whose mean Kane energy is 1 eV or more lies 0.46 eV higher.", "The polarisations' onsets lie close together: their spread, from where one reaches 1 per μm to where all do, is 0.02 eV.", "Up to 10 eV, the mean ε₂, smoothed by 0.1 eV, has peaks of 2.5 at 3.7 eV, 10 at 5.5 eV and 2.3 at 9.5 eV.", "Sunlight (AM1.5G) offers 3.0 mA/cm² above the band gap of 2.81 eV, of which a film 500 nm thick on a mirror, with no reflection at its front, absorbs 1.3 by direct transitions. With only the radiative loss of a perfect absorber with that gap, a film's efficiency would be 2.9%."]}, "run_times": {"this_property": ["HSE06 single point with band energies (18 atoms, 3×3×3 k-mesh, bands at 5 k-points, spin-polarised): 39 s on 16 vCPUs (Intel Xeon).", "r²SCAN+U single point with independent-particle optics (18 atoms, 256 k-points, 151 bands, k·p interpolation between the k-points, spin-polarised): 58 s on 16 vCPUs (Intel Xeon).", "r²SCAN+U single point with independent-particle optics (18 atoms, 256 k-points, 1 k-point for the optics, 47 empty bands, spin-polarised): 30 s on 16 vCPUs (Intel Xeon).", "Together these used 34 vCPU-minutes."]}}